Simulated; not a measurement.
{"formula": "MgCdSi2As4", "space_group": "I-4", "property": "relaxed structure and formation energy", "method": {"name": "r²SCAN", "program": "dft", "known_error": "On compounds other than oxides and halides in our tests, it missed measured formation enthalpies by 0.06 eV per atom and volumes by 1.6% on average. Its competing phases and elements may have used any of our builds. Put on one zero, their energies agreed within 0.13 meV per atom in nine of ten, but about one magnetic run in fifty ended in another state."}, "notes": ["A learned potential took the relaxation's first steps, and DFT finished it. No distortion of lower symmetry was looked for, except any that an order of spins or orbitals brings, so the crystal may be unstable against one.", "The hull is built from a list of measured and predicted phases of these elements, in the same method. Most of those were relaxed by a learned potential and then loosely by DFT, which in a few left the potential's cell as it was.", "A label such as Si1 counts that element's sites, in the structure's order.", "The formation energy is relative to hcp Mg, hcp Cd, diamond Si and black As (not its usual form).", "Our list of phases has no other structure of this formula, so none was compared.", "The gap in r²SCAN is typically 20 to 30% too narrow, by our tests."], "values": {"formation_energy_eV_per_atom": -0.314, "energy_above_hull_meV_per_atom": 0, "cohesive_energy_eV_per_atom": 3.26, "band_gap_eV": 1.58, "gap_is_direct": false, "least_direct_gap_eV": 1.61, "density_g_per_cm3": 4.32, "volume_Å3_per_atom": 23.65, "magnetic_order": "none", "dimensions_of_bonding": 3, "is_polar": false, "nearest_neighbours_Å": {"Si–As": 2.36, "Mg–As": 2.61, "Cd–As": 2.66}, "neighbours": {"Mg": "4 As at 2.61 Å [MgAs₄ tetrahedron, angles 105 to 119°]", "Cd": "4 As at 2.66 Å [CdAs₄ tetrahedron, angles 106 to 118°]", "Si1": "4 As at 2.36 Å [SiAs₄ tetrahedron]", "Si2": "4 As at 2.36 Å [SiAs₄ tetrahedron]", "As": "2 Si at 2.36 Å (116° apart), 1 Mg at 2.61 Å and 1 Cd at 2.66 Å"}, "lowest_mixture_of_other_formulas": [{"formula": "CdSiAs2", "space_group": "I-42d", "share_of_atoms": 0.5, "formation_energy_eV_per_atom": -0.204, "structure_is_from": "the Materials Project"}, {"formula": "MgSiAs2", "space_group": "I-42d", "share_of_atoms": 0.5, "formation_energy_eV_per_atom": -0.421, "structure_is_from": "the Materials Project"}], "energy_above_that_mixture_meV_per_atom": -2}, "structure": {"cell": {"a": 5.913, "c": 10.823}, "sites": [["Mg", "2a", 0, 0, 0], ["Cd", "2c", 0, 0.5, 0.25], ["Si", "2b", 0, 0, 0.5], ["Si", "2d", 0, 0.5, 0.75], ["As", "8g", 0.2114, 0.2535, 0.6229]], "relaxed_in": "r²SCAN", "before_relaxation": {"source": "a calculated one from the Open Quantum Materials Database", "space_group": "I-4", "cell": {"a": 5.94, "c": 11.028}, "sites": [["Mg", "2a", 0, 0, 0], ["Cd", "2c", 0, 0.5, 0.25], ["Si", "2b", 0, 0, 0.5], ["Si", "2d", 0, 0.5, 0.75], ["As", "8g", 0.2129, 0.254, 0.6228]]}}, "notes_on_the_results": {"notes": ["Through its 4 As, Mg shares corners with 4 Cd and 8 Si. Through its 4 As, Cd shares corners with 4 Mg and 8 Si. Through its 4 As, each Si shares corners with 4 Mg, 4 Cd and 4 Si (Si–As–Si 116°).", "No moments survive from a start with parallel spins.", "The band gap is indirect, from Γ to a point near k = (0, 0, 0.11). At their nearest, the two edges' k-points lie 0.06 Å⁻¹ apart. The least direct gap lies at Γ. Here k is in the reciprocal axes of the conventional cell."]}, "run_times": {"relaxation_and_ground_state": ["The learned potential PET-MAD, first guess at the structure, which DFT may not use (8 atoms): 14 s on 4 vCPUs (AMD EPYC).", "r²SCAN single point, 2 runs (8 atoms): 10 s (4×4×4 k-mesh, spin-polarised) and 10 s (200 k-points) on 4 vCPUs (AMD EPYC).", "r²SCAN relaxation (8 atoms, 4×4×4 k-mesh, 4 steps): 10 s on 4 vCPUs (AMD EPYC).", "r²SCAN single point with band energies, 3 runs (8 atoms, 4×4×4 k-mesh): from 6 s (bands at 3 k-points) to 13 s (bands at 62 k-points) on 4 vCPUs (AMD EPYC), summing to 25 s.", "Together these used 4.6 vCPU-minutes."]}}